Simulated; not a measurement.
{"formula": "CsLiOsCl6", "space_group": "P312", "property": "band gap", "method": {"name": "HSE06, without phonons or spin–orbit coupling", "program": "dft", "known_error": "In our one test on a magnet of a 4d or 5d metal HSE06's gap was about 2 eV wider than the measured one, and in 44 magnetic insulators of 3d metals it missed by 0.7 eV on average."}, "notes": ["The least direct gap is taken within one spin.", "HSE06's band edges were sought on its k-mesh, at points where the ground state's bands lie at or near their edges, and where its own levels pointed to a narrower gap. So a place that symmetry doesn't fix is usually taken from those bands, and is only rough.", "Spin–orbit coupling, which is left out, may change this gap.", "Coordinates of k are in the reciprocal axes of the conventional cell.", "The remaining notes are on the crystal's structure and ground state.", "The magnetic orders were compared without spin–orbit coupling, which is strong on Os, and can change which is lowest.", "r²SCAN+rVV10 can choose the wrong magnetic order, or give one to a crystal that really has none."], "caution": "The crystal's structure or ground state is in some doubt; see the notes after the results.", "structure": {"cell": {"a": 6.304, "c": 7.759}, "sites": [["Cs", "1a", 0, 0, 0], ["Li", "1d", "1/3", "2/3", 0.5], ["Os", "1f", "2/3", "1/3", 0.5], ["Cl", "6l", 0.3751, 0.0212, 0.6748]], "relaxed_in": "r²SCAN+rVV10", "starting_structure": "a calculated one from the Alexandria database"}, "values": {"band_gap_eV": 1.54, "gap_type": "indirect", "valence_top_at": "near k = (0.33, 0.33, 0.48)", "conduction_bottom_at": "M", "least_direct_gap_eV": 1.6, "least_direct_gap_at": "M", "band_gap_with_spin_orbit_eV": null}, "ground_state": {"method": "r²SCAN+rVV10", "program": "dft", "energy_above_hull_meV_per_atom": 70, "band_gap_eV": 0.38, "band_gap_with_spin_orbit_eV": 0.28, "magnetic_order": "ferromagnetic", "kind_of_order_is_decided_in_this_method": false}, "notes_on_the_results": {"notes": ["Both edges belong to the minority spin.", "HSE06 with spin–orbit coupling isn't set up here for magnets. The change that the coupling makes in r²SCAN+rVV10 would leave a gap of 1.44 eV, but what it does to this partly filled shell there needn't hold in HSE06.", "The remaining notes are on the crystal's structure and ground state.", "The magnetic order is undecided, since the lowest states are too close to rank with confidence.", "By the formula's charges, its Os has four 5d electrons, and in an octahedron spin–orbit coupling usually leaves such an ion with no moment (J = 0). So the real crystal may well have no moments on Os, and no order of them. In our tests K₂OsBr₆ and Ba₂YIrO₆ kept their moments even with the coupling, though both are really non-magnetic (Warzanowski et al., doi:10.1103/PhysRevB.108.125120, 2023; and Hammerath et al., arXiv:1707.06027, 2017)."]}, "run_times": {"this_property": ["HSE06 single point with band energies (9 atoms, 48 k-points, bands at 4 k-points, spin-polarised): 37 s on 16 vCPUs (Intel Xeon)."]}}